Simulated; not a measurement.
{"property": "capture of carriers at a defect's level", "host": "wurtzite AlN", "formula": "AlN", "space_group": "P6_3mc", "defect": "P on a site of Al", "symbol": "P_Al", "level": "(-3/-4)", "series": ["Capture at the levels of P_Al in wurtzite AlN", "Capture at the (-3/-4) level of P_Al in wurtzite AlN, alone and with a neighbouring defect", "Capture at the (-3/-4) level of defects on a site of Al in wurtzite AlN", "Capture at the (-3/-4) level of P on a cation's site, in several hosts"], "method": "Every value is calculated by DFT, and not measured, in our plane-wave PAW DFT code. Each is under its method's name: the screened hybrid HSE06; DD-r²SCAN, which is r²SCAN with a share of 1/ε∞ = 0.236 of unscreened exact exchange; the middle-range hybrid HISS; or plain r²SCAN, whose gap is too narrow. The cell has 160 sites, on r²SCAN's lattice, with one mean-value k-point and smooth cutoffs centred on 480 eV (HSE06 and HISS) and 510 eV (DD-r²SCAN and r²SCAN). Each charge's start came from a search of many sites, shapes and spins in r²SCAN and HSE06. HSE06 relaxed those starts. To find two states that a downhill path joins, one charge's structure is then given the other charge and relaxed. Each method relaxed both states at those spins, and followed each along the line through the minima, with closed shells kept unpolarised. Lower electronic states were searched for at both minima's structures, and not at the other points. The points take a looser SCF tolerance than the default, which moved a test's energy by under 0.2 meV. Where the carrier leaves its orbital on the defect, the difference of the two curves is extended as a straight line. Levels have Kumagai and Oba's correction (Phys. Rev. B 89, 195205), and count from that method's own band edges. The ions beyond the cell are added, as a second vibration that a point charge displaces, to the relaxation energies, Huang–Rhys factors, light, barriers and cross-sections. Cross-sections follow Alkauskas, Yan and Van de Walle (Phys. Rev. B 90, 075202), on each method's anharmonic curves. All take HSE06's electron–phonon coupling with the bands within 26 meV of the edge, uncorrected for the cell's charge, and a point charge's Sommerfeld factor at HSE06's harmonic mean mass. That analysis is by our own code. There is no spin–orbit coupling, dispersion term, vibrational entropy or narrowing of the gap by vibrations.", "lab_check": {"result": "This kind missed most of the marks that were set before it was compared with measurements. Only its levels passed. The figures are HSE06's, mostly for Si, Ge and GaN, and no gate oxide or silicon nitride was checked.", "levels": "Passed in HSE06 and DD-r²SCAN, and missed in the other two. 55 of 57 were found, and missed by 0.13 eV on average (10% of the gap), and by up to 0.67. DD-r²SCAN's missed by 0.13, HISS's by 0.18 and r²SCAN's by 0.28. Differences within a host missed by 0.14 eV, which is 90% of their mean size, though those over 0.2 eV had the right sign in 93% of pairs. The only three in oxides (Ga₂O₃ and ZnO) were all about 0.4 eV too shallow (34 to 71% of their depth). HSE06's gaps of GaN and AlN are 8% too narrow, and the other hybrids' 5 to 16% too wide. Oxides' gaps may be further off.", "relaxation_energies": "Missed. 20 were too large by 0.17 eV on average (53% of the measured mean), as an offset and not a factor, and the other hybrids' were larger still. In GaN about 0.07 eV of that comes from how the measured ones are defined. Changes within a host were good to 28%, and those over 0.1 eV had the right sign in 96% of pairs. Ten phonon energies were 37% too low, largely as they leave out the ions beyond the cell.", "light": "Missed. All 16 energies were too low, by 0.45 eV on average (17%; DD-r²SCAN's missed by 12% and HISS's by 11%) and by up to 1.3 in ZnO, though changes over 0.2 eV within a host all had the right sign. Ten widths in GaN were within 11% on average, but their order was unreliable.", "cross_sections": "Missed badly. 30 of 44 got a value. The 16 that release under three times their relaxation energy were off by a median factor of 10, and by up to 10⁵. The other 14 were off by a median factor of about 6,000, and by up to 10¹⁰ or more, nearly all too low, as were all 7 at attractive centres.", "barriers": "Missed. The cross-sections' own had a value for only 11, which missed by 0.02 eV on average, or as much as their size. Of the 16 classical barriers on the curves, 8 were under 0.1 eV, and the rest were 0.12 to 2.3 eV. So a high barrier or a small cross-section here doesn't show that the real capture is slow."}, "known_error": "A random sample, of 69 levels of 25 defects, was repeated in HSE06 in a cell about twice as large, at one k-point. In gaps over 2 eV the levels moved by 0.3% of the gap on average, the relaxation energies by 1.5% of their mean and the barriers by 5% of theirs. In narrower gaps those were 1.3%, 7% and 27%, the last mostly in a few cases. Cross-sections typically moved under twofold, but at worst by over 10⁵ (in Ge). By the later, fuller set of those repeats, about one in nine distances between the minima, and one in seven Huang–Rhys factors, moved by 10% or more. Searching 26 crossings in all coordinates changed their barriers by about 20% of their mean, and lowered 5 by over 0.1 eV. In a small cell, VASP's HSE06 repeated 172 sums of the two relaxation energies to 0.3% of their mean in the wider gaps, and to 0.5% in the narrower. In one more it ended in another electronic state, and was 55% higher. A barrier that rests on an extended curve is rough. Searching 47 defects again, with three times the random moves, found a state that was over 0.1 eV lower at 5 of their 154 stable charges (3%), all in oxides.", "definitions": "Q is the mass-weighted distance along the straight line from the higher charge's minimum (x = 0) to the lower's (x = 1). A charge's relaxation energy is its energy at the other's structure above its own minimum. Its phonon energy is from the cell's curvature along Q about that minimum, and its Huang–Rhys factor counts the phonons in its relaxation. A barrier on the curves is the least classical energy at which the two states meet, with the carrier at its band's edge. Tunnelling or a crossing off the line can make a real activation energy far lower, and a repulsive centre's field adds to it. Marcus's is (released − λ)²/4λ, for the mean relaxation energy λ, where the two are within twofold. A capture is inverted if it releases more than the final charge's relaxation energy. Light's energies are vertical ones, between the level and that band's edge. They're given where they lie in the gap and both charges keep the carrier on the defect, and don't show that it glows. A width is at half height, for a Gaussian. It takes one vibration along the line for all those in the cell, and so is narrower than they would give wherever soft and stiff ones both take part. A cross-section is for direct capture by many phonons alone, into one final structure, and is the coefficient over √(3kT/m), with the density-of-states mass. It leaves out capture through excited or hydrogen-like states, other vibrations, Auger capture and light, so a real one can be far larger. The carrier is taken to be in its band, though many oxides trap holes by themselves. A host's atom between the sites, with an empty site beside it, has sometimes just swung aside by about 1 Å, with its bonds whole. A small v is a vacancy.", "notes_with_values_in_HSE06_unless_they_name_another_method": ["Some of these results are doubtful; see the notes after them."], "band_gap_eV": {"HSE06": 5.59, "DD-r²SCAN": 6.65, "HISS": 6.62, "r²SCAN": 4.91}, "level_above_valence_band_eV": {"HSE06": 5.46, "DD-r²SCAN": 6.04, "HISS": 5.98, "r²SCAN": 4.98}, "distance_between_the_minima_u½Å": {"HSE06": 1.54, "DD-r²SCAN": 1.49, "HISS": 1.48, "r²SCAN": 1.45}, "longest_move_of_an_atom_Å": {"HSE06": 0.23, "DD-r²SCAN": 0.21, "HISS": 0.21, "r²SCAN": 0.2}, "part_of_each_relaxation_energy_from_ions_beyond_the_cell_eV": 0.2, "states": [{"charge": -3, "net_spin_μB": 1, "structure_in_HSE06": "One P lies 0.76 Å from a 4-fold site of Al, with 1 N at 1.81 Å and 3 Al at 2.43 to 2.57 Å. Of the host's other atoms, these have drawn together: Al–N from 3.08 to 2.03 Å.", "relaxation_energy_eV": {"HSE06": 0.84, "DD-r²SCAN": 0.88, "HISS": 0.91, "r²SCAN": 0.79}, "phonon_energy_meV": {"HSE06": 49, "DD-r²SCAN": 52, "HISS": 53, "r²SCAN": 49}, "Huang_Rhys_factor": {"HSE06": 15.0, "DD-r²SCAN": 15.0, "HISS": 15.0, "r²SCAN": 14.0}}, {"charge": -4, "net_spin_μB": 0, "structure_in_HSE06": "One P lies 0.79 Å from a 4-fold site of Al, with 2 N at 1.89 to 2.45 Å and 3 Al at 2.31 to 2.47 Å. Of the host's other atoms, these have drawn together: Al–N from 3.08 to 1.99 Å.", "relaxation_energy_eV": {"HSE06": 0.9, "DD-r²SCAN": 0.94, "HISS": 0.97, "r²SCAN": 0.83}, "phonon_energy_meV": {"HSE06": 50, "DD-r²SCAN": 53, "HISS": 55, "r²SCAN": 50}, "Huang_Rhys_factor": {"HSE06": 16.0, "DD-r²SCAN": 16.0, "HISS": 16.0, "r²SCAN": 14.0}}], "electron_capture": {"reaction": "P_Al(-3) + e⁻ → P_Al(-4)", "centre": "repulsive", "energy_released_eV": {"HSE06": 0.13, "DD-r²SCAN": 0.61, "HISS": 0.64, "r²SCAN": -0.07}, "barrier_on_the_curves_eV": {"DD-r²SCAN": 0.03, "HISS": 0.03}, "Marcus's_barrier_eV": {"HSE06": 0.16, "DD-r²SCAN": 0.02, "HISS": 0.02, "r²SCAN": 0.24}, "absorbed_light_that_frees_the_carrier_eV": {"HSE06": 0.97, "DD-r²SCAN": 1.49, "HISS": 1.55, "r²SCAN": 0.72}, "doubts_on_the_cross_section": "A point charge overstates the repulsion of so heavy or weakly screened a carrier.", "direct_multiphonon_cross_section_at_300_K_cm²": {"HSE06": "under 1e-24", "DD-r²SCAN": 1.6e-23, "HISS": 1.6e-23, "r²SCAN": "under 1e-24"}, "in_HSE06": {"coupling_eV_per_u½Å": 0.0024, "coupling_taken_at": "P_Al(-4)", "Sommerfeld_factor_at_300_K": 3.2e-06}}, "hole_capture": {"reaction": "P_Al(-4) + h⁺ → P_Al(-3)", "centre": "attractive", "energy_released_eV": {"HSE06": 5.46, "DD-r²SCAN": 6.04, "HISS": 5.98, "r²SCAN": 4.98}, "barrier_rests_on_an_extended_curve_in": "HSE06, DD-r²SCAN, HISS and r²SCAN", "barrier_on_the_curves_eV": {"HSE06": "over 2.5", "DD-r²SCAN": "over 2.5", "HISS": "over 2.5", "r²SCAN": "over 2.5"}, "Marcus's_barrier_eV": {"HSE06": "over 2.5", "DD-r²SCAN": "over 2.5", "HISS": "over 2.5", "r²SCAN": "over 2.5"}, "emitted_light_eV": {"HSE06": 4.62, "DD-r²SCAN": 5.16, "HISS": 5.07, "r²SCAN": 4.18}, "its_width_at_0_K_eV": {"HSE06": 0.53, "DD-r²SCAN": 0.54, "HISS": 0.56, "r²SCAN": 0.52}, "doubts_on_the_cross_section": "In HSE06 the capture releases over three times its relaxation energy, where one vibration gives far too little, and other routes usually take over. An attractive centre often captures much faster through its hydrogen-like states.", "direct_multiphonon_cross_section_at_300_K_cm²": {"HSE06": "under 1e-24", "DD-r²SCAN": "under 1e-24", "HISS": "under 1e-24", "r²SCAN": "under 1e-24"}, "in_HSE06": {"coupling_eV_per_u½Å": 0.021, "coupling_taken_at": "P_Al(-3)", "Sommerfeld_factor_at_300_K": 63.0}}, "agreement_between_methods": {"the_level_lies": {"in the gap's upper half": "HSE06, DD-r²SCAN and HISS", "outside the gap": "r²SCAN"}, "the_lower_barrier_on_the_curves_is": {"the electron's": "HSE06, DD-r²SCAN, HISS and r²SCAN"}, "the_electron's_capture_is": {"not inverted": "HSE06, DD-r²SCAN, HISS and r²SCAN"}, "the_hole's_capture_is": {"inverted": "HSE06, DD-r²SCAN, HISS and r²SCAN"}, "range_of_λ_among_the_hybrids_as_percent_of_its_mean": 8}, "atoms_in_HSE06": {"orbital_that_takes_the_carrier": "By Löwdin's projections at x = 0.5 and one k-point, which can make like atoms differ, it has 53% on P1 (mostly p), 12% on N3 (mostly p), 6% on Al1 (mostly p) and 5% on N1 (mostly p), and 2% on the half of the atoms that is furthest from the defect.", "bonds_and_near_distances_that_change_most_Å_from_-3_to_-4": ["Al1–P1 2.429 → 2.312", "Al2–P1 2.568 → 2.454", "N1–P1 1.808 → 1.891", "Al1–N7 1.967 → 2.029", "Al2–N6 1.915 → 1.962", "Al3–N2 2.031 → 1.986"], "columns": "atom | place at x = 0, in Å from the defect's middle | move to x = 1, in Å | moments at x = 0 and 1, in μB | Bader charges likewise", "nearest_atoms": ["P1 | 0.00 0.00 0.00 | -0.03 -0.05 0.07 | 0.46 0.00 | -0.22 -0.84", "N1 | -1.25 0.66 -1.13 | 0.00 0.01 -0.04 | 0.06 0.00 | -2.36 -2.33", "Al1 | -0.95 0.51 2.17 | -0.02 -0.02 -0.07 | 0.07 0.00 | 2.48 2.47", "N2 | 0.64 -0.43 2.37 | -0.01 -0.01 0.03 | 0.02 0.00 | -2.43 -2.43", "Al2 | -2.52 -0.42 -0.29 | 0.08 0.01 0.06 | 0.03 0.00 | 2.48 2.48", "N3 | 2.35 0.59 -1.02 | 0.18 0.10 -0.09 | 0.14 0.00 | -2.33 -2.42", "N4 | 0.61 -2.57 -1.08 | 0.00 -0.08 -0.04 | 0.02 0.00 | -2.40 -2.42", "N5 | -2.58 -0.39 1.63 | -0.07 -0.02 0.06 | 0.04 0.00 | -2.48 -2.50", "N6 | -4.10 0.48 -0.89 | 0.03 -0.01 0.02 | 0.00 0.00 | -2.48 -2.48", "N7 | -1.06 0.55 4.14 | -0.01 0.00 0.00 | 0.00 0.00 | -2.48 -2.48", "Al3 | 0.58 -0.41 4.40 | -0.01 0.00 -0.01 | 0.00 0.00 | 2.50 2.49"]}, "curves_in_HSE06": {"columns": "x | Q in u½Å | the cell's energy in eV above its own minimum, of P_Al(-3) | of P_Al(-4). Brackets mark a point that the curve leaves out, as one charge's electrons are changing their state there or before it, and a dash one that wasn't obtained.", "points": ["-1.97 | -3.04 | 2.514 | –", "-1.42 | -2.19 | 1.386 | (3.534)", "-0.93 | -1.44 | 0.601 | 2.464", "-0.46 | -0.71 | 0.144 | 1.460", "0.00 | 0.00 | 0.000 | 0.698", "0.25 | 0.38 | 0.042 | 0.394", "0.50 | 0.77 | 0.165 | 0.176", "0.75 | 1.15 | 0.367 | 0.044", "1.00 | 1.54 | 0.642 | 0.000", "1.45 | 2.22 | 1.302 | 0.140", "1.92 | 2.96 | 2.238 | 0.601", "2.40 | 3.70 | (3.454) | 1.403", "2.91 | 4.47 | – | 2.605"]}, "host_crystal": {"primitive_cell_Å": ["3.1071 0.0000 0.0000", "-1.5536 2.6908 0.0000", "0.0000 0.0000 4.9789"], "supercell_matrix": [[-4, 0, 0], [1, -2, 2], [2, 5, 0]], "nearest_image_Å": 12.4, "means_over_directions_in_r²SCAN": {"optical_permittivity": 4.24, "static_permittivity": 8.23, "mean_longitudinal_optical_phonon_meV": 113}, "masses_of_one_band_and_valley_in_HSE06": {"electron": {"density_of_states": 0.3, "harmonic_mean": 0.3}, "hole": {"density_of_states": 1.6, "harmonic_mean": 0.64}}}, "notes_on_the_results": {"notes_with_values_in_HSE06_unless_they_name_another_method": ["P_Al(-3) is never the lowest charge (a negative U), by at least 0.09 eV: -2 and -4 are equal at 5.56 eV from the valence band's edge.", "In HSE06, DD-r²SCAN, HISS and r²SCAN the charge correction of P_Al(-4) is large or fits poorly, so the level is less sure.", "In r²SCAN the level lies outside the gap, so one of the two charges would give up its carrier to a band."]}, "run_times": ["HSE06 relaxation and search for lower electronic states in our DFT code, 3 runs (160 atoms): 20 to 33 s each on one H100.", "HSE06 in our DFT code: both charges' relaxations, the points of both curves, and the searches for lower electronic states (160 atoms): 110 s on one H100.", "HSE06 relaxation of the perfect supercell, and band edges in the primitive cell, in our DFT code (160 atoms): 16 s on one H200.", "HSE06 electron–phonon couplings with the band edges in our DFT code (160 atoms): 86 s on one H100.", "DD-r²SCAN in our DFT code: both charges' relaxations, the points of both curves, and the searches for lower electronic states (160 atoms): 169 s on one H100.", "DD-r²SCAN relaxation of the perfect supercell, and band edges in the primitive cell, in our DFT code (160 atoms): 17 s on one H200.", "HISS in our DFT code: both charges' relaxations, the points of both curves, and the searches for lower electronic states (160 atoms): 267 s on one H100.", "HISS relaxation of the perfect supercell, and band edges in the primitive cell, in our DFT code (160 atoms): 34 s on one H200.", "r²SCAN in our DFT code: both charges' relaxations, the points of both curves, and the searches for lower electronic states (160 atoms): 502 s on 32 vCPUs (AMD EPYC 9755).", "r²SCAN relaxation of the perfect supercell, and band edges in the primitive cell, in our DFT code (160 atoms): 12 s on one H200."]}